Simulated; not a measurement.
{"formula": "Sc4IrGa3", "space_group": "P4/mmm", "property": "Bader charges", "method": {"name": "r²SCAN, with Bader's analysis of the density", "program": "our DFT code", "known_error": "In our tests on over 100 crystals, our DFT code's and VASP's mean charges of an element differed by 0.01 e in the median, and by about 0.3 e at most, in perchlorates, where our DFT code's match a calculation with all the electrons."}, "notes": ["Sites are numbered by element in the order of the structure's list, and are given only where an element's atoms differ by 0.05 e or more.", "A Bader charge is not an oxidation state: in a salt it's usually smaller, and in an alloy it also counts how the atoms share the space.", "Our own script averages the atoms' charges, and gives any maximum of the density on a bond between two like atoms of a non-metal or metalloid to those atoms.", "Electrons between the atoms, as in an electride, count as an atom's unless the density has a maximum there.", "The values leave out spin–orbit coupling."], "values": {"mean_charges_e": {"Sc": 1.46, "Ir": -1.95, "Ga": -1.3}, "charges_of_unlike_sites_e": {"Sc1": 1.54, "Sc2": 1.38, "Ga1": -1.38, "Ga2": -1.26}, "mean_basin_volumes_Å3": {"Sc": 11.4, "Ir": 26.1, "Ga": 24.4}}, "structure": {"cell": {"a": 3.31, "c": 13.227}, "sites": [["Sc", "2g", 0, 0, 0.1163], ["Sc", "2g", 0, 0, 0.3708], ["Ir", "1c", 0.5, 0.5, 0], ["Ga", "1d", 0.5, 0.5, 0.5], ["Ga", "2h", 0.5, 0.5, 0.243]], "relaxed_in": "r²SCAN", "starting_structure": "a calculated one from the Alexandria database"}, "ground_state": {"method": "r²SCAN", "program": "our DFT code", "energy_above_hull_meV_per_atom": 29, "magnetic_order": "none"}, "run_times": {"this_property": ["Our DFT code, r²SCAN single point with Bader charges (8 atoms, 676 k-points): 23 s on 4 vCPUs (AMD EPYC)."]}}